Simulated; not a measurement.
{"formula": "ZrS2", "space_group": "P-3m1", "property": "the electronic and static permittivities, Born charges and optical vibrations at Γ", "method": {"name": "the dielectric response, starting from the crystal as relaxed in r²SCAN0", "program": "our DFT code", "run_in": "r²SCAN0", "as_run": ["Our DFT code calculated the response to a field and the vibrations at Γ by perturbation theory in r²SCAN0, for the relaxed crystal."], "by_quantity": ["birefringence: r²SCAN0, of the electrons alone, at long wavelengths; in size", "refractive index: r²SCAN0, of the electrons alone, at long wavelengths"], "in_general": "Perturbation theory gives the electronic permittivity and, except in most magnets, the Born charges. Where it can't take the ground state's functional, another stands in. Harmonic vibrations give the ions' part. Against measurements, r²SCAN's electronic permittivity was typically 5% off (HSE06's 2%), at worst 31% high or 66% low, and the top frequency 3%. Across 120 crystals, r²SCAN's static permittivity was typically 4% off below 20, and 21% above. Our DFT code gives the electrons' response and force constants. A repeat uses VASP. Our own scripts take slopes where runs give only forces or Berry phases, impose symmetry and sum rules, find the modes, and apply Gonze and Lee's formulas."}, "notes": ["Our DFT code calculated the response to a field and the vibrations at Γ by perturbation theory in r²SCAN0, for the relaxed crystal."], "structure": {"cell": {"a": 3.683, "c": 6.113}, "sites": [["Zr", "1a", 0, 0, 0], ["S", "2d", "1/3", "2/3", 0.2336]], "relaxed_in": "r²SCAN0", "starting_structure": "a calculated one from the Materials Project"}, "values": {"electronic_permittivity": 6.29, "static_permittivity": 25.1, "refractive_index": 2.509, "birefringence": 0.738, "lowest_optical_vibration_at_Γ_in_cm⁻¹": 166, "highest_vibration_at_Γ_without_the_longitudinal_shift_in_cm⁻¹": 344, "highest_vibration_at_Γ_with_the_longitudinal_shift_in_cm⁻¹": 366}, "notes_on_the_results": {"notes": ["Electronic permittivity ε∞, with the ions held: 7.45 in the plane of a and b and 3.97 along c, with a mean of 6.29. Well below the gap and above the vibrations, the mean gives a refractive index of 2.509, and the birefringence is 0.738, with the lower index for a field along c.", "Born charges in e, as means over directions: Zr +4.96 (principal values +1.84, +6.52 and +6.52), S −2.48 (principal values −3.26, −3.26 and −0.92).", "Static permittivity, with the ions free and the cell held: 35.4 in the plane of a and b and 4.49 along c, with a mean of 25.1. Of the 18.8 that the ions add to the mean, 18.6 comes from the vibration at 166 cm⁻¹ (kinetic energy 59% S and 41% Zr). The polar vibrations' mean frequency, weighted by what each adds and taken over inverse squares, is 167 cm⁻¹.", "Optical vibrations at Γ, without the longitudinal shift, in cm⁻¹: 166* (×2), 259 (×2), 325, 344*. Those marked * are infrared-active. The lowest one's kinetic energy is 59% S and 41% Zr, and the highest one's 59% S and 41% Zr. With the field that a long polar wave brings, the highest frequency in any direction is 366 cm⁻¹."]}, "run_times": {"this_calculation": ["Our DFT code, r²SCAN0 DFPT Γ-point phonons with their ground state (3 atoms, 243 k-points): 1.7 min on 16 vCPUs (Intel Xeon).", "Our DFT code, r²SCAN0 single point (3 atoms, 75 k-points): 16 s on 16 vCPUs (Intel Xeon).", "Our DFT code, r²SCAN0 DFPT permittivity and Born charges with their ground state, 2 runs (3 atoms): 35 s (75 k-points) and 1.7 min (288 k-points) on 16 vCPUs.", "Together these used 68 vCPU-minutes."]}}